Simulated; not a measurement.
{"formula": "ZrRhIrGa", "space_group": "I-4m2", "property": "Mössbauer parameters", "of": {"nucleus": "193Ir"}, "method": {"name": "r²SCAN", "program": "dft", "known_error": "These runs use's own PAW data, which differ from the ground state's."}, "notes": ["Spin–orbit coupling is left out, which can move the gradients at and beside Ir. In our tests it moved some heavy elements' by next to nothing, and Bi's in Bi₂Se₃ by over half."], "structure": {"cell": {"a": 4.218, "c": 7.045}, "sites": [["Zr", "2a", 0, 0, 0], ["Rh", "2c", 0, 0.5, 0.25], ["Ir", "2d", 0, 0.5, 0.75], ["Ga", "2b", 0, 0, 0.5]], "relaxed_in": "r²SCAN", "starting_structure": "a calculated one from the Alexandria database"}, "values": {"sites": {"Ir": {"isomer_shift_mm_per_s": 0.24, "quadrupole_splitting_mm_per_s": 1.42, "Vzz_1e21_V_per_m2": 9.21, "asymmetry": 0, "Vzz_axis": "along c"}}}, "ground_state": {"method": "r²SCAN", "program": "dft", "energy_above_hull_meV_per_atom": 0, "magnetic_order": "none"}, "notes_on_the_results": {"notes": ["The parameters are for atoms at rest. Velocities are for the γ ray of 73 keV. The splitting has the sign of eQVzz, for the ground level's tabulated quadrupole moment Q of +751 mb (Stone, IAEA, INDC(NDS)-0833, 2021).", "By Löwdin's projections in the DFT code, Ir's d orbitals hold 8.05 electrons, and dxy + dx²−y² − (dxz + dyz)/2 − dz² is −0.05, with z along the axis of Vzz. These counts move charge from anions to cations, so they compare only between sites with like neighbours, and to about 0.03 electron. A positive imbalance makes Vzz more positive, but uneven p orbitals, which aren't counted, often outweigh it.", "The isomer shift is against Ir metal, from the density at the nucleus by a straight line that is fitted to the measured shifts of 7 sites. So few sites make the known error itself unsure, and five of them are complex ions, which we calculated in salts of our own choice.", "The remaining notes are on the crystal's structure and ground state.", "The crystal's relaxation began in space group F-43m with 4 atoms in the primitive cell, and didn't keep that symmetry."]}, "run_times": {"this_property": ["r²SCAN single point with electric field gradients (8 atoms, 3,150 k-points): 95 s on 4 vCPUs (Intel Xeon).", "r²SCAN single point with electric field gradients on a coarser k-mesh as a check (8 atoms, 1,452 k-points): 38 s on 4 vCPUs (Intel Xeon).", "r²SCAN single point (8 atoms, 1,728 k-points): 1.8 min on 4 vCPUs (Intel Xeon).", "Together these used 16 vCPU-minutes."]}}